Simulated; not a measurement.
{"formula": "NaInSe2", "space_group": "R-3m", "property": "lattice thermal conductivity", "of": {"temperature_K": 300}, "method": {"name": "the phonons' Boltzmann equation with three-phonon, four-phonon and isotope scattering, and wave-like tunnelling between branches, on forces from r²SCAN", "program": "The DFT code, phono3py 4.13 and FourPhonon 1.3, with our own scripts for the force constants", "known_error": "In our test of r²SCAN near 300 K on 44 crystals that are bonded in three dimensions, it lay typically 13% above single crystals' measured values and 50% above polycrystals', and one in ten was off by a factor of 2."}, "notes": ["The conductivity is a mean over directions, for the perfect lattice as it is at 0 K, whether or not that survives to this temperature.", "The force constants were fitted to the forces in 108 randomly displaced supercells, with Born charges found by perturbation theory with r²SCAN.", "The strongest bonds set the cubic forces' share, which says little of a loosely held atom.", "The carriers' medians are weighted by the heat that each mode carries, and that of the free path needn't be the product of the other two. These medians follow whichever modes still carry the heat, so more scattering can raise them.", "The carriers' speed along a direction is only its part that way, and the figures that name no direction are of the mean.", "Branches are counted from the lowest at each wavevector.", "The phonons' mesh has 3,969 wavevectors, and a listed mode's share of the heat is that of all its equivalent wavevectors together. The modes nearest Γ also stand for the longer waves that the mesh misses, so their shares, and those of the lowest frequencies, depend on the mesh.", "Tunnelling between branches is in the conductivity, and is left out of the shares of the heat and of the medians.", "The grains' walls are taken to scatter every phonon. The values by axis within one grain have the bulk crystal's tunnelling.", "Wavevectors q are in the reciprocal axes of the conventional cell.", "The remaining notes are on the crystal's structure and ground state.", "The gap in r²SCAN is typically 20 to 30% too narrow, by our tests."], "structure": {"cell": {"a": 3.997, "c": 20.886}, "sites": [["Na", "3a", 0, 0, 0], ["In", "3b", 0, 0, 0.5], ["Se", "6c", 0, 0, 0.2405]], "relaxed_in": "r²SCAN", "starting_structure": "a measured one from the Crystallography Open Database"}, "values": {"conductivity_W_per_m_K": 1.9, "conductivity_by_axis_W_per_m_K": {"a": 2.3, "b": 2.3, "c": 1.1}, "isotopically_pure_conductivity_W_per_m_K": 1.9, "conductivity_in_100_nm_grains_W_per_m_K": 1.7, "conductivity_by_axis_within_one_100_nm_grain_W_per_m_K": {"a": 2.1, "b": 2.1, "c": 0.93}, "frequency_below_which_heat_is_carried_in_100_nm_grains_cm-1": {"50%": 72, "90%": 147}, "percent_of_heat_by_the_lowest_three_branches_in_100_nm_grains": 66, "lattice_thermal_diffusivity_mm2_per_s": 1.2, "isochoric_heat_capacity_MJ_per_m3_K": 1.66, "heat_carriers": {"median_free_path_nm": 6.3, "median_speed_km_per_s": 1.8, "median_lifetime_ps": 3.8, "percent_of_heat_capacity_that_carries_half_the_heat": 5.4}, "heat_carriers_along_the_best_direction": {"median_speed_km_per_s": 1.5, "median_lifetime_ps": 3.7, "percent_of_heat_capacity_that_carries_half_the_heat": 3.5}, "heat_carriers_along_the_worst_direction": {"median_speed_km_per_s": 1.1, "median_lifetime_ps": 4.7, "percent_of_heat_capacity_that_carries_half_the_heat": 1.3}, "frequency_below_which_heat_is_carried_cm-1": {"50%": 66, "90%": 143}, "percent_of_heat_by_frequency_cm-1": {"0 to 20": 12, "20 to 40": 13, "40 to 60": 17, "60 to 80": 19, "80 to 100": 11, "100 to 120": 8, "120 to 140": 8, "140 to 160": 5, "160 to 180": 3, "over 180": 3}, "percent_of_heat_by_branch": {"1": 14, "2": 28, "3": 29, "4": 7, "5": 5, "6": 4, "7 to 12": 14}, "modes_that_carry_the_most_heat": [{"branch": 3, "at": "q = (1/21, 0, 0)", "equivalent_wavevectors": 6, "frequency_cm-1": 20, "speed_km_per_s": 4.3, "lifetime_ps": 32, "percent_of_heat": 3.5}, {"branch": 2, "at": "q = (1/21, 0, 0)", "equivalent_wavevectors": 6, "frequency_cm-1": 11, "speed_km_per_s": 2.4, "lifetime_ps": 53, "percent_of_heat": 1.8}, {"branch": 1, "at": "q = (0, 1/21, 1/3)", "equivalent_wavevectors": 6, "frequency_cm-1": 16, "speed_km_per_s": 2.2, "lifetime_ps": 53, "percent_of_heat": 1.6}, {"branch": 2, "at": "q = (1/21, 0, 1/3)", "equivalent_wavevectors": 6, "frequency_cm-1": 16, "speed_km_per_s": 2.2, "lifetime_ps": 52, "percent_of_heat": 1.6}, {"branch": 3, "at": "q = (0, 0, 1/3)", "equivalent_wavevectors": 2, "frequency_cm-1": 19, "speed_km_per_s": 3.4, "lifetime_ps": 34, "percent_of_heat": 1.1}, {"branch": 3, "at": "q = (1/21, 1/21, 0)", "equivalent_wavevectors": 6, "frequency_cm-1": 34, "speed_km_per_s": 4.0, "lifetime_ps": 12, "percent_of_heat": 0.9}, {"branch": 3, "at": "q = (0, 1/21, 1/3)", "equivalent_wavevectors": 6, "frequency_cm-1": 26, "speed_km_per_s": 3.6, "lifetime_ps": 10, "percent_of_heat": 0.8}, {"branch": 1, "at": "q = (1/21, 0, 1/3)", "equivalent_wavevectors": 6, "frequency_cm-1": 15, "speed_km_per_s": 2.0, "lifetime_ps": 32, "percent_of_heat": 0.8}], "heat_capacity_weighted_anharmonic_linewidth_percent_of_frequency": 3.6, "cubic_forces_at_classical_thermal_displacements_percent_of_harmonic": 25, "four_phonon_percent_of_heat_carrying_phonons_scattering": 13, "tunnelling_percent_of_conductivity": 9}, "ground_state": {"method": "r²SCAN", "program": "dft", "energy_above_hull_meV_per_atom": 0, "magnetic_order": "none"}, "notes_on_the_results": {"notes": ["The conductivity would be 17% higher without four-phonon scattering, and 2% higher in the relaxation-time approximation.", "Our own correction for the longest sound waves, which phono3py's mesh samples poorly, gives 5% of the conductivity.", "Tunnelling isn't calculated again for the mean values without four-phonon scattering, with one isotope of each element and in grains, but is held at 0.18 W/(m K).", "By the fitted force constants, the lowest optical mode at Γ is 95 cm⁻¹, moving the atoms mostly perpendicular to c, with 100% of its kinetic energy on Se; and the lowest mode of the waves that double the cell, at q = (0, 0, 3/2), is 36 cm⁻¹, moving the atoms mostly perpendicular to c, with 52% of its kinetic energy on Se and 48% on In. Under 40 cm⁻¹ the fit can be off by tens of cm⁻¹, and can hide a weak instability.", "A separate calculation of its harmonic spectrum, by frozen waves, found no imaginary mode at its own wavevectors."]}, "run_times": {"this_property": ["Drawing of randomly displaced supercells: 1 s on 4 vCPUs (AMD EPYC).", "r²SCAN single point, 16 runs: from 10 s (32 atoms, 12 k-points) to 23 s (32 atoms, 24 k-points) on 16 vCPUs (AMD EPYC), summing to 3.9 min.", "r²SCAN single point, 96 runs: from 9 s (16 atoms, 2×2×2 k-mesh) to 39 s (28 atoms, 12 k-points) on 4 vCPUs (AMD EPYC), summing to 37 min.", "r²SCAN DFPT permittivity and Born charges with their ground state (4 atoms, 196 k-points, further k-points of its own for the field's response): 41 s on 4 vCPUs (AMD EPYC).", "phono3py and FourPhonon, phonon Boltzmann transport with three-phonon scattering and randomly sampled four-phonon processes, after a fit of force constants to given forces (4 atoms, 3,969 three-phonon q-points): 3.1 min on 16 vCPUs (AMD EPYC).", "Together these used 4.4 vCPU-hours."]}}